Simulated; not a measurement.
{"formula": "Mg2Co3P", "space_group": "R-3m", "property": "plasma frequency and Fermi velocity", "method": {"name": "r²SCAN", "program": "The DFT code and BoltzTraP2 26.3.1", "known_error": "In our tests on 28 metals, its plasma frequencies missed the measured ones by 13% in the median and were mostly too high, most of all in the magnets Fe and FeSn, at 1.7 and 2.6 times the measured."}, "notes": ["BoltzTraP2 interpolated the bands from 288 irreducible k-points. The sums over the Fermi surface are at 300 K, without spin–orbit coupling. The plasma frequency is Drude's, unscreened. All electrons are taken to have one mean free path λ, which isn't calculated. Correlations that make electrons heavier are left out.", "These are the figures of the magnetic order that is given, and can change much with that order.", "The remaining notes are on the crystal's structure and ground state.", "r²SCAN puts the magnetic metals Cr, Fe and Co too low in energy beside many of their compounds, so one that has been made can seem unstable, most of all where that element is among its competing phases.", "r²SCAN can give a metal moments that are too large, or that the real one lacks, and can choose the wrong order."], "values": {"plasma_frequency_eV": 3.25, "rms_fermi_velocity_1e5_m_per_s": 4.12, "resistivity_times_mean_free_path_1e-16_ohm_m2": 24.1, "lowest_plasma_frequency_eV": 2.45, "highest_plasma_frequency_eV": 4.45, "resistivity_times_mean_free_path_along_best_axis_1e-16_ohm_m2": 15.3, "resistivity_times_mean_free_path_along_worst_axis_1e-16_ohm_m2": 33.9, "spin_polarisation_of_current_percent": 67}, "structure": {"cell": {"a": 4.912, "c": 10.821}, "sites": [["Mg", "6c", 0, 0, 0.3758], ["Co", "9d", 0.5, 0, 0.5], ["P", "3a", 0, 0, 0]], "relaxed_in": "r²SCAN", "starting_structure": "a calculated one from the Alexandria database"}, "ground_state": {"method": "r²SCAN", "program": "dft", "energy_above_hull_meV_per_atom": 89, "magnetic_order": "ferromagnetic"}, "notes_on_the_results": {"notes": ["The plasma frequency is 2.45 eV in the ab plane and 4.45 along c, with a root mean square of 3.25.", "The resistivity times λ is 33.9 × 10⁻¹⁶ Ω m² in the ab plane and 15.3 along c, with a harmonic mean of 24.1.", "The mean plasma frequency is 2.98 eV for the majority spin and 1.32 eV for the minority spin, which add in squares. In these sums the two spins have 0.12 and 0.18 states per eV and atom, with root-mean-square velocities of 5.87 and 2.18 × 10⁵ m/s. With one relaxation time, the current's spin polarisation is 67%, in favour of the majority spin."]}, "run_times": {"this_property": ["r²SCAN single point with band energies, 3 runs (6 atoms, 1,400 k-points, spin-polarised): from 11 s (bands at 116 k-points) to 14 s (bands at 320 k-points) on 16 vCPUs (AMD EPYC), summing to 38 s.", "BoltzTraP2, band interpolation and Boltzmann transport, 2 runs (6 atoms): 10 s (12 bands, 288 irreducible k-points) and 11 s (11 bands, 116 irreducible k-points) on 4 vCPUs (AMD EPYC).", "Together these used 12 vCPU-minutes."]}}